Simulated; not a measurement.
{"formula": "Cu2CdGeTe2Se2", "space_group": "C2", "property": "Seebeck coefficient against doping and temperature", "of": {"carriers": "holes"}, "method": {"name": "Boltzmann equation at a constant relaxation time, on HSE06's bands with spin–orbit coupling, as our own script fitted them to its levels and r²SCAN's", "program": "The DFT code and BoltzTraP2 26.3.1", "known_error": "In our tests on five undoped semimetals at 300 K, it had the wrong sign in two, and missed the measured coefficients by 8 to 79 μV/K, while it gave another, Fe₂VAl, a false gap of about 1 eV. In later tests with the DFT code on ScAs and WSi₂, whose bands overlap by over 1 eV, it had the right signs, and missed their small coefficients by up to 7 μV/K. In our tests on 16 doped crystals with gaps under 1 eV in r²SCAN, it missed 66 measured coefficients by 20 μV/K in the median, and nine in ten by under 70."}, "notes": ["BoltzTraP2 interpolated the bands from 351 k-points that symmetry leaves distinct, and misses further points near the edges by about 2 meV.", "Each mass is that of one parabolic band with as many holes and the same conductivity or Seebeck coefficient. Those are of the holes alone, and count the undoped crystal's own among them.", "The values without an axis are for grains of all orientations side by side. In so low a symmetry the axes are the conductivity's principal ones, which are found anew at each doping and temperature.", "While one sign of carrier conducts, the coefficient depends on how the relaxation time changes with energy, and not on its length. The second set of values has scattering in proportion to the density of states, which in doped crystals missed measurements by more, nearly always falling short, and sometimes had the wrong sign.", "Doping only moves the Fermi level in the static crystal's bands, which is crude at 10²¹ per cm³. Phonon drag and polarons are left out, and whether the crystal can be so doped or so heated isn't calculated.", "The remaining notes are on the crystal's structure and ground state.", "The ground state's two gaps alone don't show whether spin–orbit coupling has inverted the bands.", "r²SCAN+rVV10 puts Cu's and Ag's filled d levels too high, so such a compound's gap is typically 0.6 to 1.1 eV too narrow, and can close."], "caution": "Some of these results are doubtful; see the notes after them.", "structure": {"cell": {"a": 12.835, "b": 5.953, "c": 5.943, "beta": 116.65}, "sites": [["Cu", "4c", 0.2498, 0, 0.2764], ["Cd", "2a", 0, 0.4912, 0], ["Ge", "2b", 0, 0.0285, 0.5], ["Te", "4c", 0.1401, 0.7749, 0.8708], ["Se", "4c", 0.1336, 0.2421, 0.3976]], "relaxed_in": "r²SCAN+rVV10", "starting_structure": "a calculated one from the Open Quantum Materials Database"}, "values": {"net_doping_per_cm3": [1e+18, 1e+19, 1e+20, 1e+21], "seebeck_coefficient_microvolt_per_K": {"300 K": [411, 226, 95, 38], "600 K": [537, 344, 177, 77], "900 K": [347, 419, 241, 111]}, "seebeck_coefficient_with_scattering_by_density_of_states_microvolt_per_K": {"300 K": [319, 144, 36, 7], "600 K": [429, 246, 92, 17], "900 K": [-225, 286, 142, 31]}, "seebeck_coefficient_by_axis_microvolt_per_K": {"best conducting": {"300 K": [390, 204, 84, 32], "600 K": [516, 323, 164, 67], "900 K": [395, 402, 226, 99]}, "second": {"300 K": [429, 241, 96, 40], "600 K": [545, 351, 179, 80], "900 K": [347, 423, 244, 114]}, "third": {"300 K": [448, 262, 111, 43], "600 K": [568, 374, 195, 85], "900 K": [281, 441, 259, 121]}}, "conductivity_over_relaxation_time_1e18_per_ohm_m_s": {"300 K": [0.066, 0.63, 5.0, 39], "600 K": [0.053, 0.52, 4.7, 38], "900 K": [0.064, 0.46, 4.4, 36]}, "conductivity_over_relaxation_time_by_axis_1e18_per_ohm_m_s": {"best conducting": {"300 K": [0.11, 0.98, 6.3, 43], "600 K": [0.073, 0.7, 5.8, 41], "900 K": [0.076, 0.57, 5.2, 38]}, "second": {"300 K": [0.057, 0.57, 5.1, 39], "600 K": [0.051, 0.51, 4.7, 39], "900 K": [0.064, 0.46, 4.4, 37]}, "third": {"300 K": [0.033, 0.34, 3.7, 35], "600 K": [0.036, 0.36, 3.6, 35], "900 K": [0.054, 0.36, 3.6, 34]}}, "undoped_seebeck_coefficient_microvolt_per_K": {"600 K": -361, "900 K": -231}, "undoped_seebeck_coefficient_with_scattering_by_density_of_states_microvolt_per_K": {"600 K": -578, "900 K": -381}, "undoped_seebeck_coefficient_by_axis_microvolt_per_K": {"best conducting": {"600 K": -338, "900 K": -266}, "second": {"600 K": -369, "900 K": -238}, "third": {"600 K": -379, "900 K": -188}}, "undoped_conductivity_over_relaxation_time_1e18_per_ohm_m_s": {"600 K": 0.0031, "900 K": 0.059}, "undoped_conductivity_over_relaxation_time_by_axis_1e18_per_ohm_m_s": {"best conducting": {"600 K": 0.0033, "900 K": 0.061}, "second": {"600 K": 0.0031, "900 K": 0.059}, "third": {"600 K": 0.003, "900 K": 0.057}}, "undoped_carriers_of_each_sign_per_cm3": {"600 K": 1.3e+16, "900 K": 3.3e+17}, "fermi_level_below_the_valence_band_top_eV": {"300 K": [-0.05, 0.02, 0.12, 0.38], "600 K": [-0.18, -0.06, 0.09, 0.36], "900 K": [-0.33, -0.15, 0.04, 0.34]}, "conductivity_mass_in_electron_masses": {"300 K": [0.43, 0.45, 0.56, 0.72], "600 K": [0.53, 0.54, 0.6, 0.74], "900 K": [0.61, 0.61, 0.64, 0.78]}, "seebeck_mass_in_electron_masses": {"300 K": [0.53, 0.55, 0.73, 1.3], "600 K": [0.71, 0.72, 0.84, 1.3], "900 K": [0.88, 0.89, 0.98, 1.4]}, "highest_power_factor_over_relaxation_time_1e10_W_per_m_K2_s": {"300 K": 5.6, "600 K": 22, "900 K": 45}, "doping_at_that_power_factor_per_cm3": {"300 K": 1e+21, "600 K": 1e+21, "900 K": 1e+21}, "seebeck_coefficient_at_that_power_factor_microvolt_per_K": {"300 K": 38, "600 K": 77, "900 K": 111}, "with_a_coefficient_of_at_least_100_microvolt_per_K": {"highest_power_factor_over_relaxation_time_1e10_W_per_m_K2_s": {"300 K": 4.5, "600 K": 20}, "doping_at_that_power_factor_per_cm3": {"300 K": 9e+19, "600 K": 5e+20}, "seebeck_coefficient_at_that_power_factor_microvolt_per_K": {"300 K": 101, "600 K": 101}}, "gap_of_these_bands_eV": 0.69}, "ground_state": {"method": "r²SCAN+rVV10", "program": "dft", "energy_above_hull_meV_per_atom": 21, "magnetic_order": "none"}, "notes_on_the_results": {"notes": ["The bands are r²SCAN's, corrected by a fit to HSE06's own levels at 49 k-points. Near the edges the fit misses a point that is left out of it by about 8 meV, on average.", "The bands have a gap of 0.69 eV, against a gap of 0.13 eV in r²SCAN with spin–orbit coupling. HSE06 was made self-consistent on a thin k-mesh, which can widen a narrow gap by about 0.05 eV.", "Within 0.3 eV of their top, the valence bands have maxima at Γ (one valley) and at Γ (one valley, with one spin, 0.08 eV lower). Where the coupling parts the spins, a valley that is named for a point may lie beside it.", "The undoped crystal's own electrons and holes change the coefficient by 10 μV/K or more up to 10¹⁸ per cm³ at 900 K, and the second set's often at heavier doping and lower temperature too. Those values hang on the gap, and on giving electrons and holes the same relaxation time.", "The undoped values hang on the gap, and the coefficient above all on the assumption that electrons and holes have the same relaxation time. At 600 K they hold only for a perfect crystal, since a real one's defects can outnumber so few carriers. At 300 K the gap is too wide for the sums to give them.", "The highest power factor is sought among the dopings of 10¹⁷ to 10²¹ per cm³ that give the coefficient the carriers' own sign, and leave the Fermi level within 0.5 eV of the gap. At 300, 600 and 900 K it is still rising at one of those limits. At 300 and 600 K its coefficient is under 100 μV/K in size, so the carriers' own conduction of heat would leave a poor thermoelectric."]}, "run_times": {"this_property": ["r²SCAN single point, 2 runs (8 atoms): 12 s (48 k-points) and 20 s (200 k-points) on 4 vCPUs (AMD EPYC).", "r²SCAN single point with band energies (8 atoms, 135 k-points, bands at 179 k-points): 12 s on 16 vCPUs (Intel Xeon).", "r²SCAN single point with band energies (8 atoms, 135 k-points, bands at 5 k-points): 14 s on 4 vCPUs (AMD EPYC).", "r²SCAN+SOC single point with band energies, 9 runs (8 atoms, 96 k-points): from 18 s (bands at 3 k-points) to 47 s (bands at 70 k-points) on 16 vCPUs (AMD EPYC), summing to 5.5 min.", "Gaussian-process model of a hybrid's correction to the bands, 4 runs: 1 to 2 s each on 4 vCPUs (AMD EPYC), summing to 7 s.", "HSE06+SOC single point with band energies, 3 runs (8 atoms, 16 k-points, light settings): from 3.8 min (bands at 18 k-points) to 4.6 min (bands at 12 k-points) on 16 vCPUs (AMD EPYC), summing to 13 min.", "BoltzTraP2, band interpolation and Boltzmann transport (8 atoms, 8 bands, 351 irreducible k-points): 16 s on 4 vCPUs (AMD EPYC).", "BoltzTraP2, band interpolation and search for valleys (8 atoms, 8 bands, 351 irreducible k-points): 13 s on 4 vCPUs (AMD EPYC).", "Together these used 5.1 vCPU-hours."]}}